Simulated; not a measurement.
{"material": "amorphous Ge₄₄Ga₂₀Se₃₆", "nominal_atomic_percent": {"Ga": 20.0, "Ge": 44.0, "Se": 36.0}, "how_its_cells_were_made": "A learned potential (a NEP) cooled 6 melts of about 100 atoms (starting temperature 1200 K) at 0.7 K/ps, under 0.3 GPa, and another, PET-MAD, annealed them. VASP, in r²SCAN+rVV10 without spin, then relaxed each glass's atoms and volume at 0 K. The melts were cooled under a load, which was chosen to bring six trial glasses near their measured densities. So fast a quench leaves more disorder than a real glass has, and the composition may really crystallise or unmix.", "cell": "Number 6 of 6. One cell's values scatter about the glass's.", "atoms_in_the_cell": {"Ga": 20, "Ge": 44, "Se": 36}, "structure": {"method": "A learned potential's quench, last relaxed in r²SCAN+rVV10 by our DFT code.", "cubic_cell_side_angstrom": 13.518, "positions_angstrom": {"Ga": [[5.75, 0.52, 0.02], [1.59, 5.55, 9.45], [8.18, 1.75, 6.4], [1.31, 9.19, 10.53], [13.0, 2.07, 5.99], [1.89, 0.34, 5.4], [1.62, 3.39, 12.64], [12.67, 11.9, 3.74], [3.9, 11.2, 11.99], [3.66, 2.06, 9.93], [8.89, 10.08, 13.19], [4.22, 7.12, 3.57], [5.91, 12.95, 4.75], [5.56, 6.01, 9.58], [6.44, 11.41, 6.55], [3.48, 11.36, 9.31], [9.53, 11.5, 9.11], [5.84, 5.25, 0.53], [1.25, 11.03, 0.21], [8.24, 5.95, 3.69]], "Ge": [[8.46, 8.02, 11.78], [8.43, 2.95, 11.43], [1.45, 7.76, 5.78], [10.8, 5.73, 4.36], [9.19, 6.47, 0.08], [12.23, 6.41, 2.48], [9.23, 6.76, 9.73], [0.98, 11.52, 9.32], [12.96, 9.59, 8.02], [12.26, 11.16, 6.14], [1.0, 12.05, 6.89], [11.38, 2.97, 0.08], [6.72, 2.07, 2.99], [13.02, 7.14, 7.21], [0.52, 13.4, 11.02], [10.95, 7.54, 5.96], [11.47, 5.51, 0.31], [7.3, 11.65, 10.24], [8.91, 7.75, 2.2], [11.48, 5.52, 9.92], [8.06, 4.29, 0.06], [11.21, 3.45, 5.03], [2.37, 10.0, 6.38], [13.09, 4.85, 8.11], [4.71, 9.87, 7.39], [0.81, 7.16, 3.39], [10.76, 12.73, 7.31], [12.57, 11.13, 12.82], [10.77, 9.62, 4.68], [8.45, 12.33, 12.28], [12.58, 9.05, 11.47], [11.0, 10.25, 0.81], [12.03, 0.05, 12.53], [5.51, 9.98, 10.23], [4.07, 3.59, 13.34], [2.97, 10.6, 4.11], [6.03, 7.71, 11.33], [5.18, 7.38, 7.41], [6.52, 13.02, 8.45], [8.92, 7.69, 7.39], [12.52, 6.55, 11.92], [8.83, 11.17, 3.84], [8.55, 3.74, 2.45], [11.22, 8.59, 2.53]], "Se": [[7.73, 4.87, 9.56], [7.64, 9.7, 1.74], [11.03, 3.35, 10.95], [4.53, 1.92, 1.65], [2.61, 7.78, 9.13], [10.68, 12.17, 2.28], [2.5, 6.49, 2.01], [5.21, 7.51, 0.01], [12.33, 0.88, 7.99], [0.23, 2.62, 0.81], [5.76, 5.37, 3.07], [9.51, 13.5, 5.43], [1.3, 2.17, 10.4], [4.11, 0.13, 8.45], [3.81, 4.36, 9.0], [7.65, 1.51, 8.68], [7.21, 6.64, 6.07], [10.22, 13.26, 10.88], [5.94, 1.93, 5.3], [8.15, 0.92, 13.44], [0.97, 10.43, 2.64], [9.41, 3.75, 6.55], [3.56, 12.93, 3.84], [7.19, 13.22, 2.75], [2.58, 9.28, 12.68], [11.04, 9.46, 9.56], [0.0, 0.61, 3.87], [2.36, 13.05, 12.67], [1.84, 2.56, 6.2], [8.53, 10.09, 7.04], [4.85, 9.42, 3.34], [5.3, 2.19, 11.68], [5.44, 11.69, 0.19], [3.46, 6.36, 5.84], [1.36, 5.79, 11.91], [10.51, 2.45, 2.88]]}}, "density": {"method": "The volume that VASP's r²SCAN+rVV10 gave after the learned potential's quench.", "known_error": "It was about 4% under the measured density in 32 chalcogenide glasses and films.", "g_per_cm3": 5.0}, "thermal_conductivity": {"method": "Calculated by the harmonic theory of Allen and Feldman, in r²SCAN+rVV10 without spin, by our plane-wave PAW DFT code. That relaxed the cell's atoms again at its volume, to 0.003 eV/Å, and found its force constants by perturbation theory, at 420 eV and Γ. They were interpolated to 4×4×4 wavevectors. The long-ranged forces of the Born charges are left out in this cell, where the filled and empty levels at that k-point, which may be a defect's, lie within 0.5 eV, and the levels there are smeared by 0.05 eV. A mode's diffusivity sums its couplings to the others by the heat flux, and we gave that sum's delta function a Gaussian's standard deviation of 0.49 meV, which is four spacings of the lower half of the modes. The modes have Bose–Einstein statistics, and the structure is frozen at every temperature. Anharmonicity, the long free paths of sound waves, any electrons' heat and a film's interfaces are left out.", "known_error": "It usually reads low, and it failed its check on changes. For about 35 chalcogenide glasses and films at room temperature, it gave a median of about 0.75 of the measured value, and 0.6 to 1.15 for eight in ten. Most bulk selenides read about 0.7, as did Ge₂Sb₂Te₅, the best-measured film, while one laboratory's films and two Te-rich glasses mostly read high. It followed the changes among bulk Ge–Ga–Se glasses, but among like tellurides it did worse than assuming none. Other temperatures are unchecked, and many such glasses soften or crystallise below 600 K.", "at_300_k_w_per_m_k": 0.248, "along_x_y_and_z_at_300_k_w_per_m_k": [0.269, 0.229, 0.246], "by_temperature_w_per_m_k": {"100 K": 0.212, "150 K": 0.232, "200 K": 0.241, "250 K": 0.245, "300 K": 0.248, "400 K": 0.25, "500 K": 0.252, "600 K": 0.252}}, "run_times": ["r²SCAN+rVV10 relaxation, perturbation theory and Allen–Feldman sums in our DFT code (100 atoms): 2,870 s on 16 vCPUs (AMD EPYC)."]}